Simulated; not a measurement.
{"formula": "Ba2ZrMoO6", "space_group": "I4/mmm", "property": "infrared spectrum", "method": {"name": "r²SCAN+U (U = 2.7 eV on Mo), from the harmonic vibrations at Γ and the Born charges, with those charges from Berry phases, and with the electronic permittivity in HSE06", "program": "dft", "known_error": "In our tests of r²SCAN on 200 measured infrared and Raman lines of 41 crystals, half of the frequencies were within 1.6% and nine in ten within 7%, soft ones worst, but no intensity was compared with a measurement; none of those tests was on a magnet."}, "notes": ["In our tests HSE06's electronic permittivity was 5% below the measured one in MnO, and 7 to 25% below PBEsol+U's in four oxides.", "By symmetry, the optical modes are 2A1g + 2B1g + B2g + 3Eg, seen in Raman spectra alone; 4A2u + 5Eu, seen in infrared spectra alone; and A2g + B1u, seen in neither.", "Only a few kinds of bond are examined in naming a mode's motion, so it may also stretch others.", "The lines are at their harmonic, transverse frequencies. Stability away from Γ wasn't calculated. Intensities are areas, averaged over directions and for a mole of the formula as it's written. A relative one has the largest as 100, and is null where symmetry forbids the line. Brackets give the direction of the field that is absorbed. Only the main shares of the kinetic energy are given.", "The remaining notes are on the crystal's structure and ground state.", "The gap in r²SCAN+U may be too narrow, but a U on Mo or W can also open a gap in a crystal that is really a metal.", "r²SCAN+U can choose the wrong magnetic order, or give one to a crystal that really has none.", "With a U, an order of the d orbitals can distort a crystal far more than it really does."], "caution": "Some of these results are doubtful; see the notes after them.", "structure": {"cell": {"a": 5.826, "c": 8.394}, "sites": [["Ba", "4d", 0, 0.5, 0.25], ["Zr", "2a", 0, 0, 0], ["Mo", "2b", 0, 0, 0.5], ["O", "4e", 0, 0, 0.2487], ["O", "8h", 0.2553, 0.2553, 0]], "relaxed_in": "r²SCAN+U (U = 2.7 eV on Mo)", "starting_structure": "a calculated one from the Alexandria database"}, "values": {"infrared_active_lines": 9, "strongest_line_cm-1": 505, "its_intensity_km_per_mol": 3706, "total_intensity_km_per_mol": 14233, "highest_polar_longitudinal_frequency_cm-1": 714, "lines": [{"frequency_cm-1": 88, "symmetry": "A2g", "relative_intensity": null, "raman_active": false, "kinetic_energy": "O 100%"}, {"frequency_cm-1": 103, "symmetry": "Eg", "relative_intensity": null, "raman_active": true, "kinetic_energy": "O 89%"}, {"frequency_cm-1": 111, "symmetry": "Eg", "relative_intensity": null, "raman_active": true, "kinetic_energy": "Ba 89%"}, {"frequency_cm-1": 111, "symmetry": "B1g", "relative_intensity": null, "raman_active": true, "kinetic_energy": "Ba 100%"}, {"frequency_cm-1": 122, "symmetry": "Eu (⊥ c)", "relative_intensity": 25, "raman_active": false, "kinetic_energy": "Ba 49%, O 26%"}, {"frequency_cm-1": 133, "symmetry": "A2u (∥ c)", "relative_intensity": 8, "raman_active": false, "kinetic_energy": "Ba 50%, O 21%, Mo 17%"}, {"frequency_cm-1": 196, "symmetry": "Eu (⊥ c)", "relative_intensity": 89, "raman_active": false, "kinetic_energy": "O 74%, Zr 17%"}, {"frequency_cm-1": 274, "symmetry": "Eu (⊥ c)", "relative_intensity": 52, "raman_active": false, "kinetic_energy": "O 69%, Zr 31%"}, {"frequency_cm-1": 281, "symmetry": "A2u (∥ c)", "relative_intensity": 22, "raman_active": false, "kinetic_energy": "Zr 70%, O 19%"}, {"frequency_cm-1": 281, "symmetry": "B1u", "relative_intensity": null, "raman_active": false, "kinetic_energy": "O 100%"}, {"frequency_cm-1": 316, "symmetry": "Eu (⊥ c)", "relative_intensity": 10, "raman_active": false, "kinetic_energy": "Mo 58%, Zr 26%, O 16%"}, {"frequency_cm-1": 334, "symmetry": "A2u (∥ c)", "relative_intensity": 31, "raman_active": false, "kinetic_energy": "Mo 54%, O 45%"}, {"frequency_cm-1": 344, "symmetry": "Eg", "relative_intensity": null, "raman_active": true, "kinetic_energy": "O 100%"}, {"frequency_cm-1": 391, "symmetry": "B1g", "relative_intensity": null, "raman_active": true, "kinetic_energy": "O 100%"}, {"frequency_cm-1": 487, "symmetry": "A2u (∥ c)", "relative_intensity": 47, "raman_active": false, "kinetic_energy": "O 97%", "motion": "stretches Mo–O and Zr–O"}, {"frequency_cm-1": 505, "symmetry": "Eu (⊥ c)", "relative_intensity": 100, "raman_active": false, "kinetic_energy": "O 98%", "motion": "stretches Mo–O and Zr–O"}, {"frequency_cm-1": 542, "symmetry": "B2g", "relative_intensity": null, "raman_active": true, "kinetic_energy": "O 100%", "motion": "stretches Mo–O and Zr–O"}, {"frequency_cm-1": 589, "symmetry": "A1g", "relative_intensity": null, "raman_active": true, "kinetic_energy": "O 100%", "motion": "stretches Mo–O and Zr–O"}, {"frequency_cm-1": 793, "symmetry": "A1g", "relative_intensity": null, "raman_active": true, "kinetic_energy": "O 100%", "motion": "stretches Mo–O and Zr–O"}]}, "ground_state": {"method": "r²SCAN+U", "program": "dft", "energy_above_hull_meV_per_atom": 2, "magnetic_order": "antiferromagnetic"}, "notes_on_the_results": {"notes": ["The second strongest line, at 196 cm⁻¹, is 89% as strong as the strongest, so a small error could make them change places.", "The Born charges, as means over directions and each element's atoms, are 2.76 for Ba, 6.53 for Zr, 5.39 for Mo and −2.91 for O. A line's dipole needn't follow from the mean Born charges, since their principal values run from −5.16 to −1.72 for O.", "The remaining notes are on the crystal's structure and ground state.", "The crystal's relaxation began in space group Fm-3m with 10 atoms in the primitive cell, and didn't keep that symmetry.", "Against the structure on which the magnetic orders were first compared, the lowest one's relaxation strains the crystal by up to 1.4%."]}, "run_times": {"this_property": ["r²SCAN+U finite-difference Γ-point phonons with their ground state (20 atoms, 150 k-points, spin-polarised): 4.5 min on 16 vCPUs (AMD EPYC).", "r²SCAN+U single point with Berry-phase polarisation, 13 runs (20 atoms, 245 k-points, spin-polarised): 13 to 90 s each on 16 vCPUs (AMD EPYC), summing to 7.6 min.", "HSE06 single point (20 atoms, 36 k-points, spin-polarised): 3.7 min on 16 vCPUs (AMD EPYC).", "HSE06 DFPT permittivity and Born charges with their ground state (20 atoms, 36 k-points, further k-points of its own for the field's response, spin-polarised): 3.6 min on 32 vCPUs (AMD EPYC).", "Together these used 6.1 vCPU-hours."]}}